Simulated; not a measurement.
{"formula": "Er2NiAs2", "space_group": "P6_3/mmc", "property": "Seebeck coefficient against doping and temperature", "of": {"carriers": "electrons"}, "method": {"name": "Boltzmann equation at a constant relaxation time, on r²SCAN's bands with spin–orbit coupling", "program": "VASP 6.6.1 and BoltzTraP2 26.3.1", "known_error": "In our tests on six undoped semimetals at 300 K, it had the wrong sign in four, and missed the measured coefficients by 9 to 177 μV/K. In later tests with our DFT code on ScAs and WSi₂, whose bands overlap by over 1 eV, it had the right signs, and missed their small coefficients by up to 7 μV/K. Our only test on a doped crystal whose bands overlap by over 0.1 eV in r²SCAN was Cu₃SbSe₄, which is really a semiconductor, and there it missed measured coefficients by up to 340 μV/K."}, "notes": ["The bands are VASP's, with its own PAW files, since our DFT code can't give spin–orbit coupling with the PAW files that we made to hold 4f in the core. So their gap without the coupling can differ from the ground state's.", "Each mass is that of one parabolic band with as many electrons and the same conductivity or Seebeck coefficient. Those are of the electrons alone, and count the undoped crystal's own among them.", "The values without an axis are for grains of all orientations side by side.", "While one sign of carrier conducts, the coefficient depends on how the relaxation time changes with energy, and not on its length. The second set of values has scattering in proportion to the density of states, which in doped crystals missed measurements by more, nearly always falling short, and sometimes had the wrong sign. Among undoped semimetals it had the measured sign in CoSi, NbP, NbAs, TaAs and ScAs, but on r²SCAN's bands not in Fe₂VAl.", "Doping only moves the Fermi level in the static crystal's bands, which is crude at 10²¹ per cm³. Phonon drag and polarons are left out, and whether the crystal can be so doped or so heated isn't calculated.", "The remaining notes are on the crystal's structure and ground state.", "Er is calculated as trivalent, with its 4f electrons held in the core, so their moment and levels are left out. Its PAW file is pslibrary's, regenerated with an added f projector that was set by agreement with VASP."], "caution": "Some of these results are doubtful; see the notes after them.", "values": {"net_doping_per_cm3": [1e+18, 1e+19, 1e+20, 1e+21], "seebeck_coefficient_microvolt_per_K": {"300 K": [-10, -10, -11, -18], "600 K": [-19, -19, -20, -29], "900 K": [-25, -25, -26, -35]}, "seebeck_coefficient_with_scattering_by_density_of_states_microvolt_per_K": {"300 K": [13, 13, 14, -2], "600 K": [14, 14, 13, 1], "900 K": [13, 13, 12, 2]}, "seebeck_coefficient_by_axis_microvolt_per_K": {"a": {"300 K": [-9, -9, -11, -20], "600 K": [-16, -16, -18, -30], "900 K": [-19, -19, -21, -33]}, "c": {"300 K": [-13, -13, -13, -10], "600 K": [-31, -31, -30, -25], "900 K": [-51, -51, -50, -43]}}, "conductivity_over_relaxation_time_1e18_per_ohm_m_s": {"300 K": [88, 89, 90, 100], "600 K": [92, 92, 93, 110], "900 K": [96, 97, 97, 110]}, "conductivity_over_relaxation_time_by_axis_1e18_per_ohm_m_s": {"a": {"300 K": [100, 100, 100, 120], "600 K": [110, 110, 110, 130], "900 K": [120, 120, 120, 130]}, "c": {"300 K": [58, 58, 59, 66], "600 K": [56, 56, 57, 65], "900 K": [54, 55, 56, 65]}}, "undoped_seebeck_coefficient_microvolt_per_K": {"300 K": -10, "600 K": -19, "900 K": -25}, "undoped_seebeck_coefficient_with_scattering_by_density_of_states_microvolt_per_K": {"300 K": 13, "600 K": 14, "900 K": 13}, "undoped_seebeck_coefficient_by_axis_microvolt_per_K": {"a": {"300 K": -9, "600 K": -16, "900 K": -19}, "c": {"300 K": -13, "600 K": -31, "900 K": -51}}, "undoped_conductivity_over_relaxation_time_1e18_per_ohm_m_s": {"300 K": 88, "600 K": 92, "900 K": 96}, "undoped_conductivity_over_relaxation_time_by_axis_1e18_per_ohm_m_s": {"a": {"300 K": 100, "600 K": 110, "900 K": 120}, "c": {"300 K": 58, "600 K": 56, "900 K": 54}}, "undoped_carriers_of_each_sign_per_cm3": {"300 K": 8.9e+20, "600 K": 9.7e+20, "900 K": 1.1e+21}, "fermi_level_above_the_conduction_band_bottom_eV": {"300 K": [0.38, 0.39, 0.39, 0.47], "600 K": [0.38, 0.38, 0.38, 0.46], "900 K": [0.37, 0.37, 0.37, 0.45]}, "conductivity_mass_in_electron_masses": {"300 K": [0.59, 0.59, 0.6, 0.69], "600 K": [0.61, 0.61, 0.62, 0.7], "900 K": [0.65, 0.65, 0.66, 0.73]}, "seebeck_mass_in_electron_masses": {"300 K": [1.1, 1.2, 1.2, 1.8], "600 K": [1.2, 1.2, 1.3, 1.6], "900 K": [1.3, 1.3, 1.3, 1.5]}, "highest_power_factor_over_relaxation_time_1e10_W_per_m_K2_s": {"300 K": 3.5, "600 K": 8.8, "900 K": 13}, "doping_at_that_power_factor_per_cm3": {"300 K": 1e+21, "600 K": 1e+21, "900 K": 1e+21}, "seebeck_coefficient_at_that_power_factor_microvolt_per_K": {"300 K": -18, "600 K": -29, "900 K": -35}, "overlap_of_these_bands_eV": 1.1}, "structure": {"cell": {"a": 4.049, "c": 14.034}, "sites": [["Er", "4f", "1/3", "2/3", 0.6175], ["Ni", "2b", 0, 0, 0.25], ["As", "2a", 0, 0, 0], ["As", "2c", "1/3", "2/3", 0.25]], "relaxed_in": "r²SCAN", "starting_structure": "a calculated one from the Materials Project"}, "ground_state": {"method": "r²SCAN", "program": "our DFT code", "energy_above_hull_meV_per_atom": 27, "magnetic_order_without_4f_moments": "none"}, "notes_on_the_results": {"notes": ["The undoped crystal's own electrons and holes change the coefficient by 10 μV/K or more up to 10²¹ per cm³ at 300 K, up to 10²¹ at 600 K and up to 10²¹ at 900 K, and the second set's often at heavier doping and lower temperature too. Those values hang on the overlap, and on giving electrons and holes the same relaxation time. r²SCAN can close a real gap. In our DFT code and without spin–orbit coupling, HSE06 gives these bands no gap.", "The bands have an overlap of 1.10 eV, against an overlap of 1.03 eV without spin–orbit coupling. A narrow gap or an overlap can change much with the method, and these results with it. The 4f electrons of Er are held in the core. That leaves out their moments, which would scatter the carriers, and their levels, which may lie in the gap and trap them.", "Within 0.3 eV of their bottom, the conduction bands have minima at M (3 valleys). Valleys with a barrier of under 15 meV between them count as one.", "BoltzTraP2 interpolated the bands from 646 k-points that symmetry leaves distinct, and misses further points in and around the overlap by about 4 meV.", "If the real crystal has a gap, even HSE06 may leave it too narrow or closed, since the structure was relaxed without one, which can move the bonds that set it.", "The undoped values hang on the overlap, and the coefficient above all on the assumption that electrons and holes have the same relaxation time. At 300, 600 and 900 K the two sets disagree even in its sign, so the bands alone don't settle it.", "The highest power factor is sought among the dopings of 10¹⁷ to 10²¹ per cm³ that give the coefficient the carriers' own sign, and leave the Fermi level within 0.5 eV of the overlap. At 300, 600 and 900 K it is still rising at one of those limits. At 300, 600 and 900 K its coefficient is under 100 μV/K in size, so the carriers' own conduction of heat would leave a poor thermoelectric."]}, "run_times": {"this_property": ["VASP, r²SCAN single point, 2 runs (10 atoms): 2.4 min (50 k-points, light settings) and 5.9 min (300 k-points) on 4 vCPUs (Intel Xeon).", "VASP, r²SCAN single point with band energies (10 atoms, 300 k-points, bands at 78 k-points): 8.7 min on 16 vCPUs (AMD EPYC).", "VASP, r²SCAN+SOC single point with band energies, 4 runs (10 atoms, 300 k-points): from 32 min (bands at 24 k-points) to 2.0 h (bands at 249 k-points) on 16 vCPUs (AMD EPYC), summing to 5.8 h.", "BoltzTraP2, band interpolation and Boltzmann transport (10 atoms, 28 bands, 646 irreducible k-points): 47 s on 4 vCPUs (Intel Xeon).", "BoltzTraP2, band interpolation and search for valleys (10 atoms, 28 bands, 646 irreducible k-points): 28 s on 4 vCPUs (Intel Xeon).", "Together these used 95 vCPU-hours."]}}